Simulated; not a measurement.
{"material": "Nb in Ag", "family": "solutes and stacking faults in silver and gold", "design": {"metal": "Ag", "solute": "Nb"}, "subject": "A solute's effect on the intrinsic stacking fault of an fcc metal", "method": "The DFT code: r²SCAN with PAW at 420 eV and Gaussian smearing of 0.2 eV, extrapolated to none. Periodic stacks of six close-packed layers of four atoms, with and without an intrinsic fault, have their atoms relaxed in a fixed cell, on a mesh of 15×15×5 k-points, or 17×17×6 in Cu. A solute's volume comes from the stress in a cube of 108 atoms, which the learned potential PET-OMat relaxes first. It has 6×6×6 k-points, or 3×3×3 where a solute off centre leaves too little symmetry, which moved three solutes' volumes by 0.3 to 0.8 Å³. Solutes from Ti to Co, Nb to Ru and Ta to Os are given a starting spin. If PET-OMat finds that a rattle lowers any stack with the solute, all four start from its rattled minima. Those stacks, and the ones with spin in Ag or Au, have 11×11×4 k-points, or 13×13×5 in Cu.", "check_against_measurements": {"summary": "Six pure metals' faults were compared with the medians of electron microscopy's values (among them Cockayne 1971, Stobbs 1971, Jenkins 1972, Carter 1977, Mills 1989 and Balk 2001), and the ratio between two of them was about 30% off. Five solutes' slopes were 1.6 mJ/m² off for each at.%, against 2.7 for predicting no change: Sn in Ag (Ruff 1967), and in Cu, where ours were all steeper, Al (Carter 1977 and others), Mn (Phil. Mag. A 56, 161, 1987), Zn (Howie 1961) and Ge (J. Phys. Soc. Japan 18 Suppl. II, 118, 1963), the last two being single alloys of 8 to 10 at.% that we set against other studies' pure Cu. A sixth, Mg in Al (Kritzinger 1967), whose measured change is within its own error, was missed by 36. Those slopes took the pure metal as the zero. After tests in thicker stacks the third layer replaced it, and the same five are then 0.95 mJ/m² off, which is no fresh test. Differences between solutes were tested only within Cu, while nothing checks a solute in Au or the added volume.", "properties": {"slope of the stacking-fault energy": {"bar": "missed, with an error of 1.6 mJ/m² on five solutes in Cu and Ag, which is just at the bar and beats the 2.7 of predicting no change, though counting an imprecise measurement in Al would make both about 15, and the slope's zero has since been changed", "least_change_taken_as_resolved": "2.4 mJ/m² per at.%"}}}, "limits": "All is at 0 K. The solute takes the place of a metal atom and lies at random, so it doesn't gather at the fault, and whether it would dissolve or precipitate isn't tested. Each solute has six images of itself two bond lengths away in its layer, with their spins parallel. The third layer is the slope's zero, which leaves out whatever the solute does from afar, as by swelling the lattice. For six solutes in Cu, five of them picked since their third layer lay far from the pure metal's value, stacks of twelve layers gave slopes within 1.0 mJ/m² of these with their own farthest layer as the zero, and within 2.6 with the pure metal as the zero. All four slopes that were checked in Cu were 0.4 to 1.2 mJ/m² too negative, so the sign of a slope smaller than that is unsure. A solute with spin starts from one state in each cell, and no lower one is sought. In the DFT code, another start lowered the unrelaxed stack with the solute beside the fault by 0.04 to 0.06 eV for Ti in Ag, by 0.02 for V in Au, and by under 0.01 for six other pairs. There 0.01 eV is 0.4 mJ/m² in the slope, so the sign of Ti's in Ag is unsure.", "values": [{"property": "volume that one dissolved atom adds", "value": 2.103, "unit": "Å³"}, {"property": "stacking-fault energy of the pure metal", "value": 18.212, "unit": "mJ/m²"}, {"property": "slope of the stacking-fault energy", "value": 0.317, "unit": "mJ/m² per at.%"}], "report": "Ag is fcc here, with a = 4.105 Å and a bulk modulus of 102 GPa.\nIn the grain, Nb (in place of one Ag, 12 neighbours at 2.91 Å and the next at 4.10, +1.4 µB) changes the volume by +2.10 Å³, or +12% of one Ag atom's. The learned potential PET-OMat relaxed that cell, and r²SCAN relaxed it further.\nAt 0 K, the intrinsic stacking fault of pure Ag costs 18.2 mJ/m². With Nb as a quarter of the first, second or third layer from the fault, it costs 26.9, 31.1 or 27.0. In so thin a stack the solute's images can shift all three alike, so the third is taken as the zero. A random solution has the first two's differences from it on both sides of the fault, so each at.% changes the fault's energy by +0.32 mJ/m².\nNb started with a spin, and keeps 1.8 µB with no fault, and 1.8, 1.8 and 1.8 µB with one.", "cells": [{"cell": "clean grain", "dft_version": "0.2.0", "k_mesh": [6, 6, 6], "energy_eV": -821225.5032094361, "stress_GPa": [[0.0319, -0.0, 0.0], [-0.0, 0.0319, -0.0], [0.0, -0.0, 0.0319]], "total_site_moment_bohr_magnetons": 0.0, "start_made_by": "the ideal lattice", "start_angstrom": {"symbols": ["Ag", "Ag", "Ag", "Ag", "Ag", "Ag", "Ag", "Ag", "Ag", "Ag", "Ag", "Ag", "Ag", "Ag", "Ag", "Ag", "Ag", "Ag", "Ag", "Ag", "Ag", "Ag", "Ag", "Ag", "Ag", "Ag", "Ag", "Ag", "Ag", "Ag", "Ag", "Ag", "Ag", "Ag", "Ag", "Ag", "Ag", "Ag", "Ag", "Ag", "Ag", "Ag", "Ag", "Ag", "Ag", "Ag", "Ag", "Ag", "Ag", "Ag", "Ag", "Ag", "Ag", "Ag", "Ag", "Ag", "Ag", "Ag", "Ag", "Ag", "Ag", "Ag", "Ag", "Ag", "Ag", "Ag", "Ag", "Ag", "Ag", "Ag", "Ag", "Ag", "Ag", "Ag", "Ag", "Ag", "Ag", "Ag", "Ag", "Ag", "Ag", "Ag", "Ag", "Ag", "Ag", "Ag", "Ag", "Ag", "Ag", "Ag", "Ag", "Ag", "Ag", "Ag", "Ag", "Ag", "Ag", "Ag", "Ag", "Ag", "Ag", "Ag", "Ag", "Ag", "Ag", "Ag", "Ag", "Ag"], "cell": [[12.3144, 0.0, 0.0], [0.0, 12.3144, 0.0], [0.0, 0.0, 12.3144]], "positions": [[0.0, 0.0, 0.0], [0.0, 2.0524, 2.0524], [2.0524, 0.0, 2.0524], [2.0524, 2.0524, 0.0], [0.0, 0.0, 4.1048], [0.0, 2.0524, 6.1572], [2.0524, 0.0, 6.1572], [2.0524, 2.0524, 4.1048], [0.0, 0.0, 8.2096], [0.0, 2.0524, 10.262], [2.0524, 0.0, 10.262], [2.0524, 2.0524, 8.2096], [0.0, 4.1048, 0.0], [0.0, 6.1572, 2.0524], [2.0524, 4.1048, 2.0524], [2.0524, 6.1572, 0.0], [0.0, 4.1048, 4.1048], [0.0, 6.1572, 6.1572], [2.0524, 4.1048, 6.1572], [2.0524, 6.1572, 4.1048], [0.0, 4.1048, 8.2096], [0.0, 6.1572, 10.262], [2.0524, 4.1048, 10.262], [2.0524, 6.1572, 8.2096], [0.0, 8.2096, 0.0], [0.0, 10.262, 2.0524], [2.0524, 8.2096, 2.0524], [2.0524, 10.262, 0.0], [0.0, 8.2096, 4.1048], [0.0, 10.262, 6.1572], [2.0524, 8.2096, 6.1572], [2.0524, 10.262, 4.1048], [0.0, 8.2096, 8.2096], [0.0, 10.262, 10.262], [2.0524, 8.2096, 10.262], [2.0524, 10.262, 8.2096], [4.1048, 0.0, 0.0], [4.1048, 2.0524, 2.0524], [6.1572, 0.0, 2.0524], [6.1572, 2.0524, 0.0], [4.1048, 0.0, 4.1048], [4.1048, 2.0524, 6.1572], [6.1572, 0.0, 6.1572], [6.1572, 2.0524, 4.1048], [4.1048, 0.0, 8.2096], [4.1048, 2.0524, 10.262], [6.1572, 0.0, 10.262], [6.1572, 2.0524, 8.2096], [4.1048, 4.1048, 0.0], [4.1048, 6.1572, 2.0524], [6.1572, 4.1048, 2.0524], [6.1572, 6.1572, 0.0], [4.1048, 4.1048, 4.1048], [4.1048, 6.1572, 6.1572], [6.1572, 4.1048, 6.1572], [6.1572, 6.1572, 4.1048], [4.1048, 4.1048, 8.2096], [4.1048, 6.1572, 10.262], [6.1572, 4.1048, 10.262], [6.1572, 6.1572, 8.2096], [4.1048, 8.2096, 0.0], [4.1048, 10.262, 2.0524], [6.1572, 8.2096, 2.0524], [6.1572, 10.262, 0.0], [4.1048, 8.2096, 4.1048], [4.1048, 10.262, 6.1572], [6.1572, 8.2096, 6.1572], [6.1572, 10.262, 4.1048], [4.1048, 8.2096, 8.2096], [4.1048, 10.262, 10.262], [6.1572, 8.2096, 10.262], [6.1572, 10.262, 8.2096], [8.2096, 0.0, 0.0], [8.2096, 2.0524, 2.0524], [10.262, 0.0, 2.0524], [10.262, 2.0524, 0.0], [8.2096, 0.0, 4.1048], [8.2096, 2.0524, 6.1572], [10.262, 0.0, 6.1572], [10.262, 2.0524, 4.1048], [8.2096, 0.0, 8.2096], [8.2096, 2.0524, 10.262], [10.262, 0.0, 10.262], [10.262, 2.0524, 8.2096], [8.2096, 4.1048, 0.0], [8.2096, 6.1572, 2.0524], [10.262, 4.1048, 2.0524], [10.262, 6.1572, 0.0], [8.2096, 4.1048, 4.1048], [8.2096, 6.1572, 6.1572], [10.262, 4.1048, 6.1572], [10.262, 6.1572, 4.1048], [8.2096, 4.1048, 8.2096], [8.2096, 6.1572, 10.262], [10.262, 4.1048, 10.262], [10.262, 6.1572, 8.2096], [8.2096, 8.2096, 0.0], [8.2096, 10.262, 2.0524], [10.262, 8.2096, 2.0524], [10.262, 10.262, 0.0], [8.2096, 8.2096, 4.1048], [8.2096, 10.262, 6.1572], [10.262, 8.2096, 6.1572], [10.262, 10.262, 4.1048], [8.2096, 8.2096, 8.2096], [8.2096, 10.262, 10.262], [10.262, 8.2096, 10.262], [10.262, 10.262, 8.2096]]}, "relaxed_by_dft_angstrom": {"symbols": ["Ag", "Ag", "Ag", "Ag", "Ag", "Ag", "Ag", "Ag", "Ag", "Ag", "Ag", "Ag", "Ag", "Ag", "Ag", "Ag", "Ag", "Ag", "Ag", "Ag", "Ag", "Ag", "Ag", "Ag", "Ag", "Ag", "Ag", "Ag", "Ag", "Ag", "Ag", "Ag", "Ag", "Ag", "Ag", "Ag", "Ag", "Ag", "Ag", "Ag", "Ag", "Ag", "Ag", "Ag", "Ag", "Ag", "Ag", "Ag", "Ag", "Ag", "Ag", "Ag", "Ag", "Ag", "Ag", "Ag", "Ag", "Ag", "Ag", "Ag", "Ag", "Ag", "Ag", "Ag", "Ag", "Ag", "Ag", "Ag", "Ag", "Ag", "Ag", "Ag", "Ag", "Ag", "Ag", "Ag", "Ag", "Ag", "Ag", "Ag", "Ag", "Ag", "Ag", "Ag", "Ag", "Ag", "Ag", "Ag", "Ag", "Ag", "Ag", "Ag", "Ag", "Ag", "Ag", "Ag", "Ag", "Ag", "Ag", "Ag", "Ag", "Ag", "Ag", "Ag", "Ag", "Ag", "Ag", "Ag"], "cell": [[12.3144, 0.0, 0.0], [0.0, 12.3144, 0.0], [0.0, 0.0, 12.3144]], "positions": [[0.0, 0.0, 0.0], [0.0, 2.0524, 2.0524], [2.0524, 0.0, 2.0524], [2.0524, 2.0524, 0.0], [0.0, 0.0, 4.1048], [0.0, 2.0524, 6.1572], [2.0524, 0.0, 6.1572], [2.0524, 2.0524, 4.1048], [0.0, 0.0, 8.2096], [0.0, 2.0524, 10.262], [2.0524, 0.0, 10.262], [2.0524, 2.0524, 8.2096], [0.0, 4.1048, 0.0], [0.0, 6.1572, 2.0524], [2.0524, 4.1048, 2.0524], [2.0524, 6.1572, 0.0], [0.0, 4.1048, 4.1048], [0.0, 6.1572, 6.1572], [2.0524, 4.1048, 6.1572], [2.0524, 6.1572, 4.1048], [0.0, 4.1048, 8.2096], [0.0, 6.1572, 10.262], [2.0524, 4.1048, 10.262], [2.0524, 6.1572, 8.2096], [0.0, 8.2096, 0.0], [0.0, 10.262, 2.0524], [2.0524, 8.2096, 2.0524], [2.0524, 10.262, 0.0], [0.0, 8.2096, 4.1048], [0.0, 10.262, 6.1572], [2.0524, 8.2096, 6.1572], [2.0524, 10.262, 4.1048], [0.0, 8.2096, 8.2096], [0.0, 10.262, 10.262], [2.0524, 8.2096, 10.262], [2.0524, 10.262, 8.2096], [4.1048, 0.0, 0.0], [4.1048, 2.0524, 2.0524], [6.1572, 0.0, 2.0524], [6.1572, 2.0524, 0.0], [4.1048, 0.0, 4.1048], [4.1048, 2.0524, 6.1572], [6.1572, 0.0, 6.1572], [6.1572, 2.0524, 4.1048], [4.1048, 0.0, 8.2096], [4.1048, 2.0524, 10.262], [6.1572, 0.0, 10.262], [6.1572, 2.0524, 8.2096], [4.1048, 4.1048, 0.0], [4.1048, 6.1572, 2.0524], [6.1572, 4.1048, 2.0524], [6.1572, 6.1572, 0.0], [4.1048, 4.1048, 4.1048], [4.1048, 6.1572, 6.1572], [6.1572, 4.1048, 6.1572], [6.1572, 6.1572, 4.1048], [4.1048, 4.1048, 8.2096], [4.1048, 6.1572, 10.262], [6.1572, 4.1048, 10.262], [6.1572, 6.1572, 8.2096], [4.1048, 8.2096, 0.0], [4.1048, 10.262, 2.0524], [6.1572, 8.2096, 2.0524], [6.1572, 10.262, 0.0], [4.1048, 8.2096, 4.1048], [4.1048, 10.262, 6.1572], [6.1572, 8.2096, 6.1572], [6.1572, 10.262, 4.1048], [4.1048, 8.2096, 8.2096], [4.1048, 10.262, 10.262], [6.1572, 8.2096, 10.262], [6.1572, 10.262, 8.2096], [8.2096, 0.0, 0.0], [8.2096, 2.0524, 2.0524], [10.262, 0.0, 2.0524], [10.262, 2.0524, 0.0], [8.2096, 0.0, 4.1048], [8.2096, 2.0524, 6.1572], [10.262, 0.0, 6.1572], [10.262, 2.0524, 4.1048], [8.2096, 0.0, 8.2096], [8.2096, 2.0524, 10.262], [10.262, 0.0, 10.262], [10.262, 2.0524, 8.2096], [8.2096, 4.1048, 0.0], [8.2096, 6.1572, 2.0524], [10.262, 4.1048, 2.0524], [10.262, 6.1572, 0.0], [8.2096, 4.1048, 4.1048], [8.2096, 6.1572, 6.1572], [10.262, 4.1048, 6.1572], [10.262, 6.1572, 4.1048], [8.2096, 4.1048, 8.2096], [8.2096, 6.1572, 10.262], [10.262, 4.1048, 10.262], [10.262, 6.1572, 8.2096], [8.2096, 8.2096, 0.0], [8.2096, 10.262, 2.0524], [10.262, 8.2096, 2.0524], [10.262, 10.262, 0.0], [8.2096, 8.2096, 4.1048], [8.2096, 10.262, 6.1572], [10.262, 8.2096, 6.1572], [10.262, 10.262, 4.1048], [8.2096, 8.2096, 8.2096], [8.2096, 10.262, 10.262], [10.262, 8.2096, 10.262], [10.262, 10.262, 8.2096]]}}, {"cell": "grain with one Nb", "site": "in place of one Ag, 12 neighbours at 2.91 Å and the next at 4.10, +1.4 µB", "energy_from_the_grain_eV": 0.0, "dft_version": "0.2.0", "k_mesh": [6, 6, 6], "energy_eV": -818183.2632889338, "stress_GPa": [[-0.0832, -0.0, -0.0], [-0.0, -0.0832, -0.0], [-0.0, -0.0, -0.0832]], "total_site_moment_bohr_magnetons": 1.82, "start_made_by": "relaxation in the learned potential PET-OMat", "start_angstrom": {"symbols": ["Nb", "Ag", "Ag", "Ag", "Ag", "Ag", "Ag", "Ag", "Ag", "Ag", "Ag", "Ag", "Ag", "Ag", "Ag", "Ag", "Ag", "Ag", "Ag", "Ag", "Ag", "Ag", "Ag", "Ag", "Ag", "Ag", "Ag", "Ag", "Ag", "Ag", "Ag", "Ag", "Ag", "Ag", "Ag", "Ag", "Ag", "Ag", "Ag", "Ag", "Ag", "Ag", "Ag", "Ag", "Ag", "Ag", "Ag", "Ag", "Ag", "Ag", "Ag", "Ag", "Ag", "Ag", "Ag", "Ag", "Ag", "Ag", "Ag", "Ag", "Ag", "Ag", "Ag", "Ag", "Ag", "Ag", "Ag", "Ag", "Ag", "Ag", "Ag", "Ag", "Ag", "Ag", "Ag", "Ag", "Ag", "Ag", "Ag", "Ag", "Ag", "Ag", "Ag", "Ag", "Ag", "Ag", "Ag", "Ag", "Ag", "Ag", "Ag", "Ag", "Ag", "Ag", "Ag", "Ag", "Ag", "Ag", "Ag", "Ag", "Ag", "Ag", "Ag", "Ag", "Ag", "Ag", "Ag", "Ag"], "cell": [[12.3144, 0.0, 0.0], [0.0, 12.3144, 0.0], [0.0, 0.0, 12.3144]], "positions": [[0.001141, 0.002503, 0.005775], [0.001141, 2.052306, 2.055578], [2.050944, 0.002503, 2.055578], [2.050944, 2.052306, 0.005775], [0.001141, 0.002503, 4.112903], [0.001141, 2.053796, 6.162975], [2.052435, 0.002503, 6.162975], [2.054154, 2.055515, 4.112616], [0.001141, 0.002503, 8.213048], [0.001141, 2.052306, 10.270373], [2.050944, 0.002503, 10.270373], [2.054154, 2.055515, 8.213334], [0.001141, 4.109631, 0.005775], [0.001141, 6.159703, 2.057068], [2.054154, 4.109344, 2.058787], [2.052435, 6.159703, 0.005775], [0.001141, 4.110137, 4.113409], [0.001141, 6.159703, 6.162975], [2.053548, 4.107042, 6.162975], [2.053548, 6.159703, 4.110314], [0.001141, 4.110137, 8.212541], [0.001141, 6.159703, 10.268882], [2.054154, 4.109344, 10.267163], [2.053548, 6.159703, 8.215636], [0.001141, 8.209776, 0.005775], [0.001141, 10.267101, 2.055578], [2.054154, 8.210062, 2.058787], [2.050944, 10.267101, 0.005775], [0.001141, 8.209269, 4.113409], [0.001141, 10.26561, 6.162975], [2.053548, 8.212364, 6.162975], [2.054154, 10.263891, 4.112616], [0.001141, 8.209269, 8.212541], [0.001141, 10.267101, 10.270373], [2.054154, 8.210062, 10.267163], [2.054154, 10.263891, 8.213334], [4.108269, 0.002503, 0.005775], [4.107982, 2.055515, 2.058787], [6.158341, 0.002503, 2.057068], [6.158341, 2.053796, 0.005775], [4.108775, 0.002503, 4.113409], [4.105681, 2.05491, 6.162975], [6.158341, 0.002503, 6.162975], [6.158341, 2.05491, 4.110314], [4.108775, 0.002503, 8.212541], [4.107982, 2.055515, 10.267163], [6.158341, 0.002503, 10.268882], [6.158341, 2.05491, 8.215636], [4.108775, 4.110137, 0.005775], [4.105681, 6.159703, 2.058182], [6.158341, 4.107042, 2.058182], [6.158341, 6.159703, 0.005775], [4.10576, 4.107121, 4.110393], [4.105456, 6.159703, 6.162975], [6.158341, 4.106818, 6.162975], [6.158341, 6.159703, 4.11009], [4.10576, 4.107121, 8.215557], [4.105681, 6.159703, 10.267768], [6.158341, 4.107042, 10.267768], [6.158341, 6.159703, 8.21586], [4.108775, 8.209269, 0.005775], [4.107982, 10.263891, 2.058787], [6.158341, 8.212364, 2.058182], [6.158341, 10.26561, 0.005775], [4.10576, 8.212285, 4.110393], [4.105681, 10.264496, 6.162975], [6.158341, 8.212589, 6.162975], [6.158341, 10.264496, 4.110314], [4.10576, 8.212285, 8.215557], [4.107982, 10.263891, 10.267163], [6.158341, 8.212364, 10.267768], [6.158341, 10.264496, 8.215636], [8.208414, 0.002503, 0.005775], [8.208701, 2.055515, 2.058787], [10.265739, 0.002503, 2.055578], [10.265739, 2.052306, 0.005775], [8.207908, 0.002503, 4.113409], [8.211002, 2.05491, 6.162975], [10.264248, 0.002503, 6.162975], [10.262529, 2.055515, 4.112616], [8.207908, 0.002503, 8.212541], [8.208701, 2.055515, 10.267163], [10.265739, 0.002503, 10.270373], [10.262529, 2.055515, 8.213334], [8.207908, 4.110137, 0.005775], [8.211002, 6.159703, 2.058182], [10.262529, 4.109344, 2.058787], [10.264248, 6.159703, 0.005775], [8.210923, 4.107121, 4.110393], [8.211227, 6.159703, 6.162975], [10.263135, 4.107042, 6.162975], [10.263135, 6.159703, 4.110314], [8.210923, 4.107121, 8.215557], [8.211002, 6.159703, 10.267768], [10.262529, 4.109344, 10.267163], [10.263135, 6.159703, 8.215636], [8.207908, 8.209269, 0.005775], [8.208701, 10.263891, 2.058787], [10.262529, 8.210062, 2.058787], [10.265739, 10.267101, 0.005775], [8.210923, 8.212285, 4.110393], [8.211002, 10.264496, 6.162975], [10.263135, 8.212364, 6.162975], [10.262529, 10.263891, 4.112616], [8.210923, 8.212285, 8.215557], [8.208701, 10.263891, 10.267163], [10.262529, 8.210062, 10.267163], [10.262529, 10.263891, 8.213334]]}, "relaxed_by_dft_angstrom": {"symbols": ["Nb", "Ag", "Ag", "Ag", "Ag", "Ag", "Ag", "Ag", "Ag", "Ag", "Ag", "Ag", "Ag", "Ag", "Ag", "Ag", "Ag", "Ag", "Ag", "Ag", "Ag", "Ag", "Ag", "Ag", "Ag", "Ag", "Ag", "Ag", "Ag", "Ag", "Ag", "Ag", "Ag", "Ag", "Ag", "Ag", "Ag", "Ag", "Ag", "Ag", "Ag", "Ag", "Ag", "Ag", "Ag", "Ag", "Ag", "Ag", "Ag", "Ag", "Ag", "Ag", "Ag", "Ag", "Ag", "Ag", "Ag", "Ag", "Ag", "Ag", "Ag", "Ag", "Ag", "Ag", "Ag", "Ag", "Ag", "Ag", "Ag", "Ag", "Ag", "Ag", "Ag", "Ag", "Ag", "Ag", "Ag", "Ag", "Ag", "Ag", "Ag", "Ag", "Ag", "Ag", "Ag", "Ag", "Ag", "Ag", "Ag", "Ag", "Ag", "Ag", "Ag", "Ag", "Ag", "Ag", "Ag", "Ag", "Ag", "Ag", "Ag", "Ag", "Ag", "Ag", "Ag", "Ag", "Ag", "Ag"], "cell": [[12.3144, 0.0, 0.0], [0.0, 12.3144, 0.0], [0.0, 0.0, 12.3144]], "positions": [[0.001141, 0.002503, 0.005775], [0.001141, 2.060366, 2.063638], [2.059004, 0.002503, 2.063638], [2.059004, 2.060366, 0.005775], [0.001141, 0.002503, 4.109197], [0.001141, 2.053813, 6.162975], [2.052451, 0.002503, 6.162975], [2.055218, 2.056579, 4.113479], [0.001141, 0.002503, 8.216753], [0.001141, 2.060366, 10.262312], [2.059004, 0.002503, 10.262312], [2.055218, 2.056579, 8.212471], [0.001141, 4.105925, 0.005775], [0.001141, 6.159703, 2.057085], [2.055218, 4.110207, 2.059851], [2.052451, 6.159703, 0.005775], [0.001141, 4.11112, 4.114392], [0.001141, 6.159703, 6.162975], [2.054211, 4.108183, 6.162975], [2.054211, 6.159703, 4.111455], [0.001141, 4.11112, 8.211558], [0.001141, 6.159703, 10.268865], [2.055218, 4.110207, 10.266099], [2.054211, 6.159703, 8.214495], [0.001141, 8.213481, 0.005775], [0.001141, 10.25904, 2.063638], [2.055218, 8.209199, 2.059851], [2.059004, 10.25904, 0.005775], [0.001141, 8.208286, 4.114392], [0.001141, 10.265593, 6.162975], [2.054211, 8.211223, 6.162975], [2.055218, 10.262827, 4.113479], [0.001141, 8.208286, 8.211558], [0.001141, 10.25904, 10.262312], [2.055218, 8.209199, 10.266099], [2.055218, 10.262827, 8.212471], [4.104564, 0.002503, 0.005775], [4.108845, 2.056579, 2.059851], [6.158341, 0.002503, 2.057085], [6.158341, 2.053813, 0.005775], [4.109758, 0.002503, 4.114392], [4.106822, 2.055572, 6.162975], [6.158341, 0.002503, 6.162975], [6.158341, 2.055572, 4.111455], [4.109758, 0.002503, 8.211558], [4.108845, 2.056579, 10.266099], [6.158341, 0.002503, 10.268865], [6.158341, 2.055572, 8.214495], [4.109758, 4.11112, 0.005775], [4.106822, 6.159703, 2.058844], [6.158341, 4.108183, 2.058844], [6.158341, 6.159703, 0.005775], [4.107089, 4.108451, 4.111723], [4.105897, 6.159703, 6.162975], [6.158341, 4.107259, 6.162975], [6.158341, 6.159703, 4.110531], [4.107089, 4.108451, 8.214228], [4.106822, 6.159703, 10.267106], [6.158341, 4.108183, 10.267106], [6.158341, 6.159703, 8.215419], [4.109758, 8.208286, 0.005775], [4.108845, 10.262827, 2.059851], [6.158341, 8.211223, 2.058844], [6.158341, 10.265593, 0.005775], [4.107089, 8.210956, 4.111723], [4.106822, 10.263834, 6.162975], [6.158341, 8.212147, 6.162975], [6.158341, 10.263834, 4.111455], [4.107089, 8.210956, 8.214228], [4.108845, 10.262827, 10.266099], [6.158341, 8.211223, 10.267106], [6.158341, 10.263834, 8.214495], [8.212119, 0.002503, 0.005775], [8.207838, 2.056579, 2.059851], [10.257679, 0.002503, 2.063638], [10.257679, 2.060366, 0.005775], [8.206925, 0.002503, 4.114392], [8.209861, 2.055572, 6.162975], [10.264231, 0.002503, 6.162975], [10.261465, 2.056579, 4.113479], [8.206925, 0.002503, 8.211558], [8.207838, 2.056579, 10.266099], [10.257679, 0.002503, 10.262312], [10.261465, 2.056579, 8.212471], [8.206925, 4.11112, 0.005775], [8.209861, 6.159703, 2.058844], [10.261465, 4.110207, 2.059851], [10.264231, 6.159703, 0.005775], [8.209594, 4.108451, 4.111723], [8.210785, 6.159703, 6.162975], [10.262472, 4.108183, 6.162975], [10.262472, 6.159703, 4.111455], [8.209594, 4.108451, 8.214228], [8.209861, 6.159703, 10.267106], [10.261465, 4.110207, 10.266099], [10.262472, 6.159703, 8.214495], [8.206925, 8.208286, 0.005775], [8.207838, 10.262827, 2.059851], [10.261465, 8.209199, 2.059851], [10.257679, 10.25904, 0.005775], [8.209594, 8.210956, 4.111723], [8.209861, 10.263834, 6.162975], [10.262472, 8.211223, 6.162975], [10.261465, 10.262827, 4.113479], [8.209594, 8.210956, 8.214228], [8.207838, 10.262827, 10.266099], [10.261465, 8.209199, 10.266099], [10.261465, 10.262827, 8.212471]]}}, {"cell": "close-packed stack, pure, with no fault", "dft_version": "0.2.0", "k_mesh": [15, 15, 5], "energy_eV": -182494.56517566176, "stress_GPa": [[0.1023, 0.0, 0.0], [0.0, 0.1023, 0.0], [0.0, 0.0, -0.0302]], "total_site_moment_bohr_magnetons": 0.0, "start_made_by": "the ideal lattice", "start_angstrom": {"symbols": ["Ag", "Ag", "Ag", "Ag", "Ag", "Ag", "Ag", "Ag", "Ag", "Ag", "Ag", "Ag", "Ag", "Ag", "Ag", "Ag", "Ag", "Ag", "Ag", "Ag", "Ag", "Ag", "Ag", "Ag"], "cell": [[5.805347, -0.0, 0.0], [2.902673, 5.027578, 0.0], [0.0, 0.0, 14.220137]], "positions": [[0.0, 0.0, 0.0], [1.451337, 2.513789, 0.0], [2.902673, -0.0, 0.0], [4.35401, 2.513789, 0.0], [1.451337, 0.83793, 2.370023], [2.902673, 3.351718, 2.370023], [4.35401, 0.83793, 2.370023], [5.805347, 3.351718, 2.370023], [2.902673, 1.675859, 4.740046], [4.35401, 4.189648, 4.740046], [5.805347, 1.675859, 4.740046], [7.256683, 4.189648, 4.740046], [4.35401, 2.513789, 7.110069], [2.902673, 0.0, 7.110069], [1.451337, 2.513789, 7.110069], [-0.0, 0.0, 7.110069], [5.805347, 3.351718, 9.480091], [4.35401, 0.83793, 9.480091], [2.902673, 3.351718, 9.480091], [1.451337, 0.83793, 9.480091], [7.256683, 4.189648, 11.850114], [5.805347, 1.675859, 11.850114], [4.35401, 4.189648, 11.850114], [2.902673, 1.675859, 11.850114]]}, "relaxed_by_dft_angstrom": {"symbols": ["Ag", "Ag", "Ag", "Ag", "Ag", "Ag", "Ag", "Ag", "Ag", "Ag", "Ag", "Ag", "Ag", "Ag", "Ag", "Ag", "Ag", "Ag", "Ag", "Ag", "Ag", "Ag", "Ag", "Ag"], "cell": [[5.805347, 0.0, 0.0], [2.902673, 5.027578, 0.0], [0.0, 0.0, 14.220137]], "positions": [[-0.0, -0.0, 0.0], [1.451336, 2.513789, 0.0], [2.902674, -0.0, 0.0], [4.35401, 2.513789, 0.0], [1.451337, 0.837929, 2.370023], [2.902673, 3.351718, 2.370023], [4.35401, 0.837929, 2.370023], [5.805347, 3.351718, 2.370023], [2.902673, 1.675859, 4.740046], [4.35401, 4.189648, 4.740046], [5.805347, 1.675859, 4.740046], [7.256683, 4.189648, 4.740046], [4.35401, 2.513789, 7.110069], [2.902674, -0.0, 7.110069], [1.451336, 2.513789, 7.110069], [-0.0, -0.0, 7.110069], [5.805347, 3.351718, 9.480091], [4.35401, 0.837929, 9.480091], [2.902673, 3.351718, 9.480091], [1.451337, 0.837929, 9.480091], [7.256683, 4.189648, 11.850114], [5.805347, 1.675859, 11.850114], [4.35401, 4.189648, 11.850114], [2.902673, 1.675859, 11.850114]]}}, {"cell": "close-packed stack, pure, with a fault", "dft_version": "0.2.0", "k_mesh": [15, 15, 5], "energy_eV": -182494.53199913597, "stress_GPa": [[0.1084, -0.0008, 0.0215], [-0.0008, 0.1075, -0.0124], [0.0215, -0.0124, -0.2204]], "total_site_moment_bohr_magnetons": 0.0, "start_made_by": "the ideal lattice", "start_angstrom": {"symbols": ["Ag", "Ag", "Ag", "Ag", "Ag", "Ag", "Ag", "Ag", "Ag", "Ag", "Ag", "Ag", "Ag", "Ag", "Ag", "Ag", "Ag", "Ag", "Ag", "Ag", "Ag", "Ag", "Ag", "Ag"], "cell": [[5.805347, -0.0, 0.0], [2.902673, 5.027578, 0.0], [-1.451337, 0.83793, 14.220137]], "positions": [[0.0, 0.0, 0.0], [1.451337, 2.513789, 0.0], [2.902673, -0.0, 0.0], [4.35401, 2.513789, 0.0], [1.451337, 0.83793, 2.370023], [2.902673, 3.351718, 2.370023], [4.35401, 0.83793, 2.370023], [5.805347, 3.351718, 2.370023], [2.902673, 1.675859, 4.740046], [4.35401, 4.189648, 4.740046], [5.805347, 1.675859, 4.740046], [7.256683, 4.189648, 4.740046], [4.35401, 2.513789, 7.110069], [5.805347, 5.027578, 7.110069], [1.451337, 2.513789, 7.110069], [2.902673, 5.027578, 7.110069], [5.805347, 3.351718, 9.480091], [4.35401, 0.83793, 9.480091], [2.902673, 3.351718, 9.480091], [1.451337, 0.83793, 9.480091], [1.451337, 4.189648, 11.850114], [0.0, 1.675859, 11.850114], [4.35401, 4.189648, 11.850114], [2.902673, 1.675859, 11.850114]]}, "relaxed_by_dft_angstrom": {"symbols": ["Ag", "Ag", "Ag", "Ag", "Ag", "Ag", "Ag", "Ag", "Ag", "Ag", "Ag", "Ag", "Ag", "Ag", "Ag", "Ag", "Ag", "Ag", "Ag", "Ag", "Ag", "Ag", "Ag", "Ag"], "cell": [[5.805347, 0.0, 0.0], [2.902673, 5.027578, 0.0], [-1.451337, 0.83793, 14.220137]], "positions": [[-0.00011, 6.3e-05, 0.003446], [1.451227, 2.513852, 0.003446], [2.902564, 6.3e-05, 0.003446], [4.3539, 2.513852, 0.003446], [1.451288, 0.837958, 2.375123], [2.902624, 3.351747, 2.375123], [4.353961, 0.837958, 2.375123], [5.805298, 3.351747, 2.375123], [2.902654, 1.67587, 4.741737], [4.353991, 4.189659, 4.741737], [5.805328, 1.67587, 4.741737], [7.256664, 4.189659, 4.741737], [4.354029, 2.513778, 7.108378], [5.805366, 5.027567, 7.108378], [1.451356, 2.513778, 7.108378], [2.902692, 5.027567, 7.108378], [5.805396, 3.35169, 9.474992], [4.354059, 0.837901, 9.474992], [2.902722, 3.35169, 9.474992], [1.451386, 0.837901, 9.474992], [1.451446, 4.189585, 11.846668], [0.00011, 1.675796, 11.846668], [4.35412, 4.189585, 11.846668], [2.902783, 1.675796, 11.846668]]}}, {"cell": "close-packed stack, one Nb, with no fault", "dft_version": "0.2.0", "k_mesh": [11, 11, 4], "energy_eV": -179452.1518222587, "stress_GPa": [[-0.3436, -0.0, -0.0], [-0.0, -0.3436, -0.0], [-0.0, -0.0, -0.106]], "total_site_moment_bohr_magnetons": 2.31, "start_made_by": "the ideal lattice", "start_angstrom": {"symbols": ["Nb", "Ag", "Ag", "Ag", "Ag", "Ag", "Ag", "Ag", "Ag", "Ag", "Ag", "Ag", "Ag", "Ag", "Ag", "Ag", "Ag", "Ag", "Ag", "Ag", "Ag", "Ag", "Ag", "Ag"], "cell": [[5.815246, 0.0, 0.0], [2.907623, 5.036151, 0.0], [0.0, 0.0, 14.244386]], "positions": [[0.0, 0.0, 0.0], [1.453812, 2.518075, 0.0], [2.907623, 0.0, 0.0], [4.361435, 2.518075, 0.0], [1.453812, 0.839358, 2.374064], [2.907623, 3.357434, 2.374064], [4.361435, 0.839358, 2.374064], [5.815246, 3.357434, 2.374064], [2.907623, 1.678717, 4.748129], [4.361435, 4.196792, 4.748129], [5.815246, 1.678717, 4.748129], [7.269058, 4.196792, 4.748129], [4.361435, 2.518075, 7.122193], [2.907623, 0.0, 7.122193], [1.453812, 2.518075, 7.122193], [-0.0, 0.0, 7.122193], [5.815246, 3.357434, 9.496257], [4.361435, 0.839358, 9.496257], [2.907623, 3.357434, 9.496257], [1.453812, 0.839358, 9.496257], [7.269058, 4.196792, 11.870322], [5.815246, 1.678717, 11.870322], [4.361435, 4.196792, 11.870322], [2.907623, 1.678717, 11.870322]]}, "relaxed_by_dft_angstrom": {"symbols": ["Nb", "Ag", "Ag", "Ag", "Ag", "Ag", "Ag", "Ag", "Ag", "Ag", "Ag", "Ag", "Ag", "Ag", "Ag", "Ag", "Ag", "Ag", "Ag", "Ag", "Ag", "Ag", "Ag", "Ag"], "cell": [[5.815246, 0.0, 0.0], [2.907623, 5.036151, 0.0], [0.0, 0.0, 14.244386]], "positions": [[0.0, -0.0, -0.0], [1.453812, 2.518075, 0.0], [2.907623, -0.0, 0.0], [4.361435, 2.518075, 0.0], [1.456149, 0.840707, 2.393229], [2.907623, 3.354735, 2.393229], [4.359098, 0.840707, 2.393229], [5.815246, 3.357434, 2.365282], [2.907623, 1.678717, 4.770418], [4.364826, 4.194834, 4.753825], [5.815246, 1.682632, 4.753825], [7.265667, 4.194834, 4.753825], [4.361435, 2.518075, 7.122193], [2.907623, -0.0, 7.122193], [1.453812, 2.518075, 7.122193], [0.0, -0.0, 7.122193], [5.815246, 3.357434, 9.473968], [4.358044, 0.841316, 9.490561], [2.907623, 3.353518, 9.490561], [1.457203, 0.841316, 9.490561], [7.266721, 4.195443, 11.851157], [5.815246, 1.681415, 11.851157], [4.363772, 4.195443, 11.851157], [2.907623, 1.678717, 11.879104]]}}, {"cell": "close-packed stack, one Nb in layer 1 from a fault", "dft_version": "0.2.0", "k_mesh": [11, 11, 4], "energy_eV": -179452.1025781817, "stress_GPa": [[-0.3771, 0.0094, -0.074], [0.0094, -0.3663, 0.0427], [-0.074, 0.0427, -0.158]], "total_site_moment_bohr_magnetons": 2.19, "start_made_by": "the ideal lattice", "start_angstrom": {"symbols": ["Nb", "Ag", "Ag", "Ag", "Ag", "Ag", "Ag", "Ag", "Ag", "Ag", "Ag", "Ag", "Ag", "Ag", "Ag", "Ag", "Ag", "Ag", "Ag", "Ag", "Ag", "Ag", "Ag", "Ag"], "cell": [[5.815246, 0.0, 0.0], [2.907623, 5.036151, 0.0], [-1.453812, 0.839358, 14.244386]], "positions": [[0.0, 0.0, 0.0], [1.453812, 2.518075, 0.0], [2.907623, 0.0, 0.0], [4.361435, 2.518075, 0.0], [1.453812, 0.839358, 2.374064], [2.907623, 3.357434, 2.374064], [4.361435, 0.839358, 2.374064], [5.815246, 3.357434, 2.374064], [2.907623, 1.678717, 4.748129], [4.361435, 4.196792, 4.748129], [5.815246, 1.678717, 4.748129], [7.269058, 4.196792, 4.748129], [4.361435, 2.518075, 7.122193], [5.815246, 5.036151, 7.122193], [1.453812, 2.518075, 7.122193], [2.907623, 5.036151, 7.122193], [5.815246, 3.357434, 9.496257], [4.361435, 0.839358, 9.496257], [2.907623, 3.357434, 9.496257], [1.453812, 0.839358, 9.496257], [1.453812, 4.196792, 11.870322], [0.0, 1.678717, 11.870322], [4.361435, 4.196792, 11.870322], [2.907623, 1.678717, 11.870322]]}, "relaxed_by_dft_angstrom": {"symbols": ["Nb", "Ag", "Ag", "Ag", "Ag", "Ag", "Ag", "Ag", "Ag", "Ag", "Ag", "Ag", "Ag", "Ag", "Ag", "Ag", "Ag", "Ag", "Ag", "Ag", "Ag", "Ag", "Ag", "Ag"], "cell": [[5.815246, 0.0, 0.0], [2.907623, 5.036151, 0.0], [-1.453812, 0.839358, 14.244386]], "positions": [[-8e-05, 4.6e-05, 0.000973], [1.465579, 2.511282, 0.003869], [2.907451, 0.013796, 0.003787], [4.349401, 2.511327, 0.003787], [1.453063, 0.841041, 2.398597], [2.905792, 3.357241, 2.398597], [4.357055, 0.841887, 2.400157], [5.812919, 3.358778, 2.355393], [2.904707, 1.680401, 4.77521], [4.365167, 4.194637, 4.75936], [5.814847, 1.685124, 4.750669], [7.26331, 4.193934, 4.750669], [4.364263, 2.516088, 7.122696], [5.818381, 5.034694, 7.122696], [1.450782, 2.519825, 7.119372], [2.905014, 5.037657, 7.116892], [5.813929, 3.358194, 9.482944], [4.362802, 0.838569, 9.489558], [2.909997, 3.356915, 9.478012], [1.455448, 0.837562, 9.478012], [1.456783, 4.192718, 11.847979], [0.005014, 1.67818, 11.847979], [4.364046, 4.195284, 11.887555], [2.907778, 1.678627, 11.849099]]}}, {"cell": "close-packed stack, one Nb in layer 2 from a fault", "dft_version": "0.2.0", "k_mesh": [11, 11, 4], "energy_eV": -179452.09505227674, "stress_GPa": [[-0.3775, 0.0022, -0.0842], [0.0022, -0.375, 0.0486], [-0.0842, 0.0486, -0.1672]], "total_site_moment_bohr_magnetons": 2.22, "start_made_by": "the ideal lattice", "start_angstrom": {"symbols": ["Ag", "Ag", "Ag", "Ag", "Nb", "Ag", "Ag", "Ag", "Ag", "Ag", "Ag", "Ag", "Ag", "Ag", "Ag", "Ag", "Ag", "Ag", "Ag", "Ag", "Ag", "Ag", "Ag", "Ag"], "cell": [[5.815246, 0.0, 0.0], [2.907623, 5.036151, 0.0], [-1.453812, 0.839358, 14.244386]], "positions": [[0.0, 0.0, 0.0], [1.453812, 2.518075, 0.0], [2.907623, 0.0, 0.0], [4.361435, 2.518075, 0.0], [1.453812, 0.839358, 2.374064], [2.907623, 3.357434, 2.374064], [4.361435, 0.839358, 2.374064], [5.815246, 3.357434, 2.374064], [2.907623, 1.678717, 4.748129], [4.361435, 4.196792, 4.748129], [5.815246, 1.678717, 4.748129], [7.269058, 4.196792, 4.748129], [4.361435, 2.518075, 7.122193], [5.815246, 5.036151, 7.122193], [1.453812, 2.518075, 7.122193], [2.907623, 5.036151, 7.122193], [5.815246, 3.357434, 9.496257], [4.361435, 0.839358, 9.496257], [2.907623, 3.357434, 9.496257], [1.453812, 0.839358, 9.496257], [1.453812, 4.196792, 11.870322], [0.0, 1.678717, 11.870322], [4.361435, 4.196792, 11.870322], [2.907623, 1.678717, 11.870322]]}, "relaxed_by_dft_angstrom": {"symbols": ["Ag", "Ag", "Ag", "Ag", "Nb", "Ag", "Ag", "Ag", "Ag", "Ag", "Ag", "Ag", "Ag", "Ag", "Ag", "Ag", "Ag", "Ag", "Ag", "Ag", "Ag", "Ag", "Ag", "Ag"], "cell": [[5.815246, 0.0, 0.0], [2.907623, 5.036151, 0.0], [-1.453812, 0.839358, 14.244386]], "positions": [[-0.001822, -0.000905, -0.012322], [1.453684, 2.520106, -0.012322], [2.911354, -0.002154, -0.015166], [4.362746, 2.517319, 0.008035], [1.4535, 0.839538, 2.378598], [2.907645, 3.357422, 2.378992], [4.360884, 0.840027, 2.37869], [5.814392, 3.357577, 2.37869], [2.907947, 1.679477, 4.767684], [4.360938, 4.196132, 4.767684], [5.810334, 1.681553, 4.768979], [7.266155, 4.198468, 4.741289], [4.358438, 2.519805, 7.142665], [5.818224, 5.034431, 7.135409], [1.454502, 2.522674, 7.12147], [2.903985, 5.033253, 7.12147], [5.818441, 3.353017, 9.490613], [4.366857, 0.8388, 9.490613], [2.90497, 3.358966, 9.49421], [1.449923, 0.841603, 9.487758], [1.455395, 4.195878, 11.857125], [0.001923, 1.677606, 11.866742], [4.362782, 4.194534, 11.853477], [2.910253, 1.678679, 11.853477]]}}, {"cell": "close-packed stack, one Nb in layer 3 from a fault", "dft_version": "0.2.0", "k_mesh": [11, 11, 4], "energy_eV": -179452.10243174754, "stress_GPa": [[-0.3782, 0.0014, -0.0865], [0.0014, -0.3766, 0.0499], [-0.0865, 0.0499, -0.1499]], "total_site_moment_bohr_magnetons": 2.22, "start_made_by": "the ideal lattice", "start_angstrom": {"symbols": ["Ag", "Ag", "Ag", "Ag", "Ag", "Ag", "Ag", "Ag", "Nb", "Ag", "Ag", "Ag", "Ag", "Ag", "Ag", "Ag", "Ag", "Ag", "Ag", "Ag", "Ag", "Ag", "Ag", "Ag"], "cell": [[5.815246, 0.0, 0.0], [2.907623, 5.036151, 0.0], [-1.453812, 0.839358, 14.244386]], "positions": [[0.0, 0.0, 0.0], [1.453812, 2.518075, 0.0], [2.907623, 0.0, 0.0], [4.361435, 2.518075, 0.0], [1.453812, 0.839358, 2.374064], [2.907623, 3.357434, 2.374064], [4.361435, 0.839358, 2.374064], [5.815246, 3.357434, 2.374064], [2.907623, 1.678717, 4.748129], [4.361435, 4.196792, 4.748129], [5.815246, 1.678717, 4.748129], [7.269058, 4.196792, 4.748129], [4.361435, 2.518075, 7.122193], [5.815246, 5.036151, 7.122193], [1.453812, 2.518075, 7.122193], [2.907623, 5.036151, 7.122193], [5.815246, 3.357434, 9.496257], [4.361435, 0.839358, 9.496257], [2.907623, 3.357434, 9.496257], [1.453812, 0.839358, 9.496257], [1.453812, 4.196792, 11.870322], [0.0, 1.678717, 11.870322], [4.361435, 4.196792, 11.870322], [2.907623, 1.678717, 11.870322]]}, "relaxed_by_dft_angstrom": {"symbols": ["Ag", "Ag", "Ag", "Ag", "Ag", "Ag", "Ag", "Ag", "Nb", "Ag", "Ag", "Ag", "Ag", "Ag", "Ag", "Ag", "Ag", "Ag", "Ag", "Ag", "Ag", "Ag", "Ag", "Ag"], "cell": [[5.815246, 0.0, 0.0], [2.907623, 5.036151, 0.0], [-1.453812, 0.839358, 14.244386]], "positions": [[0.001119, -0.000646, -0.018269], [1.450576, 2.519944, -0.008387], [2.906858, -0.003151, 0.001262], [4.363781, 2.520314, 0.001262], [1.452696, 0.838846, 2.361987], [2.907509, 3.358656, 2.361987], [4.365078, 0.837255, 2.359946], [5.817134, 3.356344, 2.386407], [2.907469, 1.678806, 4.7501], [4.361421, 4.1968, 4.749697], [5.81494, 1.679003, 4.749383], [7.268657, 4.196914, 4.749383], [4.362031, 2.518601, 7.138468], [5.815089, 5.035372, 7.138468], [1.449242, 2.520713, 7.139393], [2.904938, 5.037701, 7.112352], [5.812871, 3.358805, 9.512678], [4.365026, 0.837285, 9.506628], [2.908714, 3.361458, 9.492044], [1.450872, 0.836401, 9.492044], [1.45747, 4.191399, 11.866569], [0.0065, 1.678245, 11.866569], [4.359642, 4.197827, 11.868217], [2.903817, 1.680914, 11.865671]]}}], "run_times": ["r²SCAN equation of state in the DFT code (1 atoms): 14 s on 16 vCPUs (Intel Xeon).", "vibrations with the learned potential PET-OMat (108 atoms): 63 s on 16 vCPUs (Intel Xeon).", "search for sites, and vibrations, with the learned potential PET-OMat (108 atoms): 104 s on 16 vCPUs (AMD EPYC).", "r²SCAN relaxation, 3 runs (24 to 108 atoms): 33 to 119 s each on 16 vCPUs (AMD EPYC).", "r²SCAN relaxation, 5 runs (24 to 108 atoms): 87 to 571 s each on 60 vCPUs (AMD EPYC).", "search for states of lower symmetry with the learned potential PET-OMat (24 atoms): 24 s on 16 vCPUs (AMD EPYC)."]}